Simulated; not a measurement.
{"formula": "ErPdSb", "space_group": "F-43m", "property": "relaxed structure and ground state", "method": {"name": "revPBE+D3", "program": "our DFT code", "in_general": "The crystal is relaxed with density functional theory in our DFT code, a plane-wave PAW code, using revPBE+D3, with spin. That is revPBE, a GGA functional, with the D3(BJ) correction for dispersion forces. DFT starts from a learned potential's guess (PET-MAD or PET-OMat) where that lies near the starting structure, and from the starting structure too where the guess goes far. A few collinear magnetic orders are tried wherever a moment survives, and the relaxation keeps the starting symmetry unless such an order lowers it. All this is at 0 K, for perfectly ordered crystals, without zero-point energy, spin–orbit coupling or a Hubbard U.", "caveats": ["Holding 4f in the core can leave false steps in formation energy against La and Lu, which keep it in the valence. We haven't measured them in revPBE+D3. A frozen 4f shell overstates the lanthanides' contraction. In our r²SCAN tests against measured cells, insulators' volumes were typically 2% too large with Pr or Nd and 1 to 2% too small with Dy to Tm, against 0.5% too large with Y, La or Lu.", "Our PAW files hold the 4f electrons of Er in the core, as those of a trivalent ion, so its 4f moments and levels are left out unless a method treats that shell by name."]}, "notes": ["Er is calculated as trivalent, with its 4f electrons held in the core, so their moment and levels are left out. Its PAW file is pslibrary's, regenerated by Quantum ESPRESSO 7.5's atomic code with an added f projector that was set by agreement with VASP.", "Holding 4f in the core can leave false steps in formation energy against La and Lu, which keep it in the valence. We haven't measured them in revPBE+D3. A frozen 4f shell overstates the lanthanides' contraction. In our r²SCAN tests against measured cells, insulators' volumes were typically 2% too large with Pr or Nd and 1 to 2% too small with Dy to Tm, against 0.5% too large with Y, La or Lu."], "values": {"volume_Å3_per_atom": 22.34, "density_g_per_cm3": 9.8, "formation_energy_eV_per_atom": -1.085, "band_gap_eV": 0.23, "least_direct_gap_eV": 1.03, "magnetic_order_without_4f_moments": "none"}, "structure": {"cell": {"a": 6.448}, "sites": [["Er", "4a", 0, 0, 0], ["Pd", "4c", 0.25, 0.25, 0.25], ["Sb", "4b", 0.5, 0.5, 0.5]], "relaxed_in": "revPBE+D3", "starting_structure": "a calculated one from the Materials Project", "before_relaxation": {"space_group": "F-43m", "cell": {"a": 6.524}, "sites": [["Er", "4a", 0, 0, 0], ["Pd", "4c", 0.25, 0.25, 0.25], ["Sb", "4b", 0.5, 0.5, 0.5]]}}, "notes_on_the_results": {"notes": ["Relaxed ErPdSb: space group F-43m, 3 atoms in the primitive cell, 22.34 Å³ per atom, 9.80 g/cm³", "Neighbours: Er has 4 Pd at 2.79 Å and 6 Sb at 3.22 Å. Pd has 4 Sb at 2.79 Å and 4 Er at 2.79 Å. Sb has 4 Pd at 2.79 Å and 6 Er at 3.22 Å.", "Formation energy: −1.085 eV per atom, from hcp Er (space group P6_3/mmc), fcc Pd (space group Fm-3m) and rhombohedral Sb (space group R-3m).", "Magnetism: no moments survive from a start with parallel spins. Er's 4f moment is left out, since its 4f electrons are held in the core.", "Band gap (revPBE+D3): 0.23 eV, indirect, from Γ to X. The least direct gap is 1.03 eV, at a point near k = (0.09, 0.05, 0.01). Here k is in the reciprocal axes of the conventional cell."]}, "run_times": {"this_calculation": ["Our DFT code, revPBE+D3 single point, 4 runs (3 atoms): from 2 s (6×6×6 k-mesh, light settings) to 4 s (5×5×5 k-mesh, spin-polarised) on 4 vCPUs (Intel Xeon), summing to 12 s.", "Our DFT code, revPBE+D3 relaxation (3 atoms, 7×7×7 k-mesh, 7 steps): 15 s on 4 vCPUs (Intel Xeon).", "Our DFT code, revPBE+D3 single point with band energies, 4 runs (3 atoms, 7×7×7 k-mesh): from 3 s (bands at 6 k-points) to 6 s (bands at 72 k-points) on 4 vCPUs (Intel Xeon), summing to 18 s.", "s-dftd3, D3 dispersion energies at several volumes (3 atoms): 1 s on 4 vCPUs (AMD EPYC).", "Together these used 3.1 vCPU-minutes."]}}